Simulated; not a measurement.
{"formula": "Sr6Te3Se2S", "space_group": "C2/m", "property": "shifts of the vibrations at Γ with pressure", "method": {"name": "harmonic modes at Γ, from force constants by displacements in r²SCAN+rVV10, in cells with 2% less and more volume, with the shape and atoms relaxed", "program": "The DFT code, with our own scripts for the modes and their slopes", "known_error": "In our tests on 14 insulators without moments, half of 62 measured slopes, all under 10 cm⁻¹ per GPa, were met within 0.4, and nine in ten within 1.1."}, "notes": ["A Grüneisen parameter is −d ln ν/d ln V, and a slope is that times the frequency over the bulk modulus, both at zero pressure and 0 K.", "In our tests, two codes' Grüneisen parameters differed by up to 0.15 for lines above 170 cm⁻¹, and mostly by up to 0.4 for those from 90 to 150, and none under 90 was compared. For a line near 90 cm⁻¹ that pressure softens fast, they were −5.9 and −4.4.", "Polar modes are taken at their transverse frequencies.", "The cell's angles change too, so the axes' changes needn't add up to the volume's.", "The values leave out spin–orbit coupling.", "The remaining notes are on the crystal's structure and ground state.", "The gap in r²SCAN+rVV10 is typically 20 to 30% too narrow, by our tests.", "With spin–orbit coupling a gap in r²SCAN+rVV10 is usually too narrow, so it needn't be nearer the real one than the gap without."], "structure": {"cell": {"a": 19.791, "b": 4.529, "c": 9.09, "beta": 103.54}, "sites": [["Sr", "4i", 0.1604, 0, 0.5901], ["Sr", "4i", 0.1699, 0, 0.0749], ["Sr", "4i", 0.4973, 0, 0.2646], ["Te", "2a", 0, 0, 0], ["Te", "4i", 0.3326, 0, 0.6657], ["Se", "4i", 0.334, 0, 0.1679], ["S", "2c", 0, 0, 0.5]], "relaxed_in": "r²SCAN+rVV10", "starting_structure": "a calculated one from the Alexandria database"}, "values": {"highest_mode_slope_cm-1_per_GPa": 7.1, "highest_mode_gruneisen_parameter": 1.55, "least_gruneisen_parameter_of_modes_from_50_cm-1": -0.2, "modes": [{"frequency_cm-1": 51, "symmetry": "Ag", "allowed_in": "Raman", "gruneisen_parameter": -0.2, "slope_cm-1_per_GPa": -0.2, "kinetic_energy_and_motion": "Sr 45%, Te 38%, Se 17%"}, {"frequency_cm-1": 52, "symmetry": "Bg", "allowed_in": "Raman", "gruneisen_parameter": -0.1, "slope_cm-1_per_GPa": -0.1, "kinetic_energy_and_motion": "Sr 44%, Te 40%, Se 16%"}, {"frequency_cm-1": 54, "symmetry": "Bu", "allowed_in": "infrared", "gruneisen_parameter": -0.1, "slope_cm-1_per_GPa": -0.1, "kinetic_energy_and_motion": "Sr 49%, Te 42%"}, {"frequency_cm-1": 54, "symmetry": "Au", "allowed_in": "infrared", "gruneisen_parameter": 0.1, "slope_cm-1_per_GPa": 0.1, "kinetic_energy_and_motion": "Te 47%, Sr 46%"}, {"frequency_cm-1": 71, "symmetry": "Ag", "allowed_in": "Raman", "gruneisen_parameter": 0.6, "slope_cm-1_per_GPa": 1.0, "kinetic_energy_and_motion": "Sr 45%, Te 43%"}, {"frequency_cm-1": 72, "symmetry": "Bu", "allowed_in": "infrared", "gruneisen_parameter": 0.6, "slope_cm-1_per_GPa": 1.0, "kinetic_energy_and_motion": "Sr 50%, Te 44%"}, {"frequency_cm-1": 91, "symmetry": "Bg", "allowed_in": "Raman", "gruneisen_parameter": 2.3, "slope_cm-1_per_GPa": 4.9, "kinetic_energy_and_motion": "Sr 96%"}, {"frequency_cm-1": 99, "symmetry": "Ag", "allowed_in": "Raman", "gruneisen_parameter": 2.1, "slope_cm-1_per_GPa": 4.9, "kinetic_energy_and_motion": "Sr 98%"}, {"frequency_cm-1": 101, "symmetry": "Au", "allowed_in": "infrared", "gruneisen_parameter": 2.1, "slope_cm-1_per_GPa": 5.0, "kinetic_energy_and_motion": "Sr 79%"}, {"frequency_cm-1": 103, "symmetry": "Bg", "allowed_in": "Raman", "gruneisen_parameter": 2.0, "slope_cm-1_per_GPa": 4.8, "kinetic_energy_and_motion": "Sr 81%"}, {"frequency_cm-1": 104, "symmetry": "Au", "allowed_in": "infrared", "gruneisen_parameter": 1.7, "slope_cm-1_per_GPa": 4.1, "kinetic_energy_and_motion": "Te 54%, Se 28%, Sr 16%"}, {"frequency_cm-1": 104, "symmetry": "Bu", "allowed_in": "infrared", "gruneisen_parameter": 1.7, "slope_cm-1_per_GPa": 4.2, "kinetic_energy_and_motion": "Te 58%, Se 26%"}, {"frequency_cm-1": 107, "symmetry": "Bg", "allowed_in": "Raman", "gruneisen_parameter": 1.6, "slope_cm-1_per_GPa": 4.0, "kinetic_energy_and_motion": "Se 37%, Te 35%, Sr 28%"}, {"frequency_cm-1": 111, "symmetry": "Au", "allowed_in": "infrared", "gruneisen_parameter": 1.6, "slope_cm-1_per_GPa": 4.2, "kinetic_energy_and_motion": "Sr 50%, Te 37%"}, {"frequency_cm-1": 118, "symmetry": "Ag", "allowed_in": "Raman", "gruneisen_parameter": 1.2, "slope_cm-1_per_GPa": 3.4, "kinetic_energy_and_motion": "Te 47%, Se 34%, Sr 19%"}, {"frequency_cm-1": 119, "symmetry": "Bu", "allowed_in": "infrared", "gruneisen_parameter": 1.6, "slope_cm-1_per_GPa": 4.5, "kinetic_energy_and_motion": "Sr 47%, Te 45%"}, {"frequency_cm-1": 123, "symmetry": "Ag", "allowed_in": "Raman", "gruneisen_parameter": 2.1, "slope_cm-1_per_GPa": 6.1, "kinetic_energy_and_motion": "Sr 55%, Te 32%"}, {"frequency_cm-1": 123, "symmetry": "Bu", "allowed_in": "infrared", "gruneisen_parameter": 1.8, "slope_cm-1_per_GPa": 5.3, "kinetic_energy_and_motion": "Sr 49%, Te 35%, Se 15%"}, {"frequency_cm-1": 127, "symmetry": "Bu", "allowed_in": "infrared", "gruneisen_parameter": 1.5, "slope_cm-1_per_GPa": 4.6, "kinetic_energy_and_motion": "Te 57%, Sr 22%, Se 21%"}, {"frequency_cm-1": 127, "symmetry": "Ag", "allowed_in": "Raman", "gruneisen_parameter": 1.2, "slope_cm-1_per_GPa": 3.6, "kinetic_energy_and_motion": "Sr 70%, Se 16%"}, {"frequency_cm-1": 130, "symmetry": "Bu", "allowed_in": "infrared", "gruneisen_parameter": 1.9, "slope_cm-1_per_GPa": 5.9, "kinetic_energy_and_motion": "Sr 75%, Te 22%"}, {"frequency_cm-1": 132, "symmetry": "Ag", "allowed_in": "Raman", "gruneisen_parameter": 1.8, "slope_cm-1_per_GPa": 5.5, "kinetic_energy_and_motion": "Se 55%, Sr 44%; stretches Sr–Se"}, {"frequency_cm-1": 134, "symmetry": "Bu", "allowed_in": "infrared", "gruneisen_parameter": 2.0, "slope_cm-1_per_GPa": 6.5, "kinetic_energy_and_motion": "Sr 50%, Se 43%; stretches Sr–Se"}, {"frequency_cm-1": 137, "symmetry": "Au", "allowed_in": "infrared", "gruneisen_parameter": 2.1, "slope_cm-1_per_GPa": 6.8, "kinetic_energy_and_motion": "Sr 51%, Se 36%; stretches Sr–Se"}, {"frequency_cm-1": 137, "symmetry": "Bu", "allowed_in": "infrared", "gruneisen_parameter": 2.0, "slope_cm-1_per_GPa": 6.6, "kinetic_energy_and_motion": "Sr 49%, Se 41%; stretches Sr–Se"}, {"frequency_cm-1": 138, "symmetry": "Ag", "allowed_in": "Raman", "gruneisen_parameter": 2.1, "slope_cm-1_per_GPa": 6.8, "kinetic_energy_and_motion": "Sr 55%, Se 25%, Te 20%; stretches Sr–Se"}, {"frequency_cm-1": 138, "symmetry": "Bg", "allowed_in": "Raman", "gruneisen_parameter": 2.2, "slope_cm-1_per_GPa": 7.1, "kinetic_energy_and_motion": "Sr 51%, Se 35%; stretches Sr–Se"}, {"frequency_cm-1": 147, "symmetry": "Bu", "allowed_in": "infrared", "gruneisen_parameter": 1.4, "slope_cm-1_per_GPa": 5.1, "kinetic_energy_and_motion": "Sr 81%"}, {"frequency_cm-1": 156, "symmetry": "Ag", "allowed_in": "Raman", "gruneisen_parameter": 1.2, "slope_cm-1_per_GPa": 4.6, "kinetic_energy_and_motion": "Sr 73%, Se 24%; stretches Sr–Se"}, {"frequency_cm-1": 161, "symmetry": "Au", "allowed_in": "infrared", "gruneisen_parameter": 2.5, "slope_cm-1_per_GPa": 9.4, "kinetic_energy_and_motion": "S 88%; stretches Sr–S"}, {"frequency_cm-1": 163, "symmetry": "Ag", "allowed_in": "Raman", "gruneisen_parameter": 1.1, "slope_cm-1_per_GPa": 4.2, "kinetic_energy_and_motion": "Sr 97%"}, {"frequency_cm-1": 185, "symmetry": "Bu", "allowed_in": "infrared", "gruneisen_parameter": 1.4, "slope_cm-1_per_GPa": 6.1, "kinetic_energy_and_motion": "S 88%; stretches Sr–S"}, {"frequency_cm-1": 192, "symmetry": "Bu", "allowed_in": "infrared", "gruneisen_parameter": 1.55, "slope_cm-1_per_GPa": 7.1, "kinetic_energy_and_motion": "S 85%; stretches Sr–S"}], "bulk_modulus_GPa": 42, "percent_change_of_axes_for_1_percent_of_volume": {"a": 0.34, "b": 0.33, "c": 0.33}}, "ground_state": {"method": "r²SCAN+rVV10", "program": "dft", "energy_above_hull_meV_per_atom": 27, "magnetic_order": "none"}, "notes_on_the_results": {"notes": ["A separate calculation of its harmonic spectrum, by frozen waves, found no imaginary mode at its own wavevectors."]}, "run_times": {"this_property": ["r²SCAN+rVV10 relaxation in a fixed cell, 7 runs (12 atoms, 96 k-points): from 15 s (1 step) to 25 s (3 steps) on 16 vCPUs (AMD EPYC), summing to 2.2 min.", "r²SCAN+rVV10 finite-difference Γ-point phonons with their ground state, 3 runs (12 atoms, 36 k-points): 58 s to 4.1 min each on 16 vCPUs, summing to 7.7 min.", "Together these used 2.6 vCPU-hours."]}}